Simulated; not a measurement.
{"material": "amorphous Si₅₆B₄₄ oxide", "family": "silicate glasses and oxynitrides", "design": {"base": "Si", "second": "B", "second_percent": 44, "third": null, "third_percent": 0, "fourth": null, "fourth_percent": 0, "nitrogen": 0}, "nominal_atomic_percent": {"B": 15.83, "O": 64.03, "Si": 20.14}, "method": "One cell of this glass, which learned potentials quenched from the melt and DFT then relaxed. One cell's values scatter about the glass's. Springs kept the hot anions from pairing. So fast a quench leaves more disorder than a real glass has, and the composition may really crystallise or unmix. VASP then calculated the cells in r²SCAN+rVV10 at one k-point, without spin. A cell counts as relaxed if no force is over 0.15 eV/Å. A learned potential proposes how the ions follow a strain or a field, and directions in which it slides are pinned. That can leave one cell's modulus a fifth too high. The moduli are Voigt's averages, an upper bound. Neighbours are counted within 1.32 times the cation's usual distance to its three nearest anions, and their means are over the cations. The mean bond length averages each kind of bond's median. The formation energy is from the elements' crystals and molecules, whose runs had their own cutoff and k-meshes, with no correction. The electrons' responses are plain r²SCAN's. The spectrum is of independent electrons on a finer mesh, with the empty bands raised by HSE06's shift. Tauc's line is fitted where α is 30,000 to 200,000 per cm, and no gap is given where it ends well below the cells' lowest transitions. The index is at 633 nm, from ε∞ in a finite field, with that spectrum's dispersion.", "check_against_measurements": {"summary": "Against measurements on dense films and bulk glasses of oxides and oxynitrides, this method's mean error, and its root-mean-square error in a change, were: density 1% low and 5% (45 cases); Young's modulus 18% low and 21% (29 cases); index 1% high and 3% (34 cases); dielectric constant κ 3% low and 37% (76 cases); Tauc gap 13% low and 23% (31 cases, and 1 with no value). Over amorphous materials of all sorts, they were 1% high and 2% for 50 bond lengths, and 1% high and 13% for 53 coordination numbers. No formation energy or thermal conductivity was compared.", "properties": {"density": {"bar": "met", "least_change_taken_as_resolved": "12%"}, "Young's modulus": {"bar": "missed, with an error in a change of 21% (23% among films), against a bar of 11% and 64% for predicting no change", "least_change_taken_as_resolved": "26%"}, "refractive index": {"bar": "missed, with an error in a change of 4.1% among films, against a bar of 3.5% and 19% for predicting no change", "least_change_taken_as_resolved": "7%"}, "dielectric constant κ": {"bar": "missed, with an error in a change of 37% (45% among films), against a bar of 15% and 90% for predicting no change", "least_change_taken_as_resolved": "57%"}, "Tauc gap": {"bar": "missed, with an error in a change of 23%, against a bar of 9% and 39% for predicting no change", "least_change_taken_as_resolved": "26%"}, "mean bond length": {"bar": "missed, with an error in a change of 2.7% among films, against a bar of 2% and 22% for predicting no change", "least_change_taken_as_resolved": "4%"}, "mean coordination number": {"bar": "missed, with an error in a change of 13% (15% among films), against a bar of 10% and 69% for predicting no change", "least_change_taken_as_resolved": "17%"}}}, "atoms_in_the_cell": {"B": 16, "O": 64, "Si": 20}, "density_g_per_cm3": 2.012, "youngs_modulus_gpa": 47.713, "mean_coordination": 3.556, "mean_bond_length_angstrom": 1.523, "formation_energy_ev_per_atom": -2.808, "bulk_modulus_gpa": 25.62, "shear_modulus_gpa": 20.054, "failures": [], "structure_from_the_learned_potential": {"cubic_cell_side_angstrom": 11.308, "positions_angstrom": {"B": [[9.383, 11.071, 3.501], [4.073, 5.652, 2.661], [4.047, 10.652, 6.405], [4.705, 0.344, 10.692], [9.297, 7.916, 1.692], [9.773, 7.292, 4.141], [4.581, 6.788, 8.186], [4.712, 1.02, 2.773], [6.317, 6.151, 2.924], [2.723, 8.343, 8.248], [7.5, 6.41, 0.828], [10.425, 11.279, 5.83], [10.713, 5.95, 7.252], [7.024, 3.655, 9.951], [4.815, 3.409, 2.62], [2.331, 3.99, 9.725]], "O": [[3.709, 7.615, 8.875], [10.3, 8.854, 9.81], [10.584, 6.361, 10.425], [2.296, 6.412, 4.99], [5.677, 3.743, 10.009], [9.111, 7.653, 3.011], [5.019, 3.533, 1.269], [6.726, 7.771, 6.17], [10.268, 3.789, 10.619], [0.749, 4.895, 3.628], [2.527, 3.16, 8.66], [9.384, 1.61, 9.393], [1.226, 4.788, 9.752], [6.457, 8.688, 10.146], [2.813, 5.822, 2.174], [4.188, 6.24, 6.984], [3.492, 0.879, 2.162], [0.044, 2.463, 7.928], [5.984, 11.234, 10.925], [2.111, 1.763, 6.501], [6.79, 6.195, 11.007], [9.039, 6.888, 5.222], [9.712, 1.753, 0.785], [1.007, 1.241, 1.366], [5.088, 2.238, 3.267], [4.342, 7.94, 4.987], [3.785, 10.95, 7.705], [8.535, 7.301, 0.733], [10.928, 10.912, 0.034], [10.13, 8.87, 1.235], [6.494, 9.105, 3.972], [2.079, 9.34, 8.916], [5.83, 6.581, 8.65], [2.248, 3.269, 2.223], [7.649, 4.237, 8.9], [0.145, 5.548, 6.184], [0.567, 5.009, 1.018], [9.519, 10.938, 4.858], [2.48, 8.194, 6.908], [4.428, 4.488, 3.343], [11.139, 7.262, 4.2], [8.411, 10.249, 10.987], [0.47, 11.136, 5.662], [8.386, 7.185, 9.076], [6.619, 9.408, 1.391], [10.825, 7.163, 7.884], [6.627, 6.079, 4.234], [4.354, 1.646, 10.824], [1.716, 0.678, 8.923], [7.259, 5.791, 2.01], [7.738, 2.991, 10.913], [8.844, 2.81, 7.074], [10.438, 0.135, 2.725], [5.254, 10.049, 6.147], [7.575, 5.16, 6.457], [3.212, 4.033, 10.761], [9.916, 0.425, 7.023], [1.686, 1.356, 3.96], [5.531, 11.269, 2.893], [3.168, 10.965, 5.391], [9.839, 5.075, 7.817], [8.164, 10.871, 2.921], [5.065, 6.561, 2.487], [3.744, 10.773, 10.293]], "Si": [[9.995, 7.357, 9.292], [6.849, 9.882, 11.158], [6.707, 10.189, 2.808], [8.449, 4.322, 7.521], [1.59, 2.019, 8.003], [4.587, 3.215, 11.062], [5.712, 8.735, 5.324], [1.588, 4.745, 2.241], [7.489, 6.474, 5.528], [2.796, 10.787, 8.988], [9.922, 9.683, 11.129], [10.822, 0.672, 1.241], [3.318, 7.164, 5.956], [2.105, 1.678, 2.444], [9.871, 1.807, 7.855], [0.744, 6.04, 4.774], [6.887, 7.188, 9.705], [0.013, 4.987, 10.803], [9.286, 2.521, 10.743], [1.85, 0.629, 5.381]]}}, "structure_relaxed_by_dft": {"cubic_cell_side_angstrom": 11.322, "positions_angstrom": {"B": [[9.382, 11.109, 3.506], [4.106, 5.692, 2.652], [4.028, 10.666, 6.419], [4.664, 0.32, 10.702], [9.273, 7.894, 1.7], [9.791, 7.303, 4.162], [4.578, 6.775, 8.205], [4.746, 1.028, 2.746], [6.326, 6.178, 2.966], [2.707, 8.325, 8.265], [7.498, 6.338, 0.844], [10.42, 11.318, 5.836], [10.75, 5.964, 7.254], [7.062, 3.676, 9.966], [4.885, 3.432, 2.556], [2.343, 3.989, 9.717]], "O": [[3.688, 7.586, 8.895], [10.283, 8.865, 9.834], [10.614, 6.371, 10.431], [2.324, 6.434, 4.976], [5.711, 3.689, 9.959], [9.124, 7.633, 3.025], [5.06, 3.563, 1.204], [6.744, 7.821, 6.214], [10.315, 3.792, 10.637], [0.775, 4.913, 3.622], [2.512, 3.13, 8.67], [9.382, 1.625, 9.423], [1.245, 4.799, 9.754], [6.466, 8.638, 10.201], [2.839, 5.838, 2.173], [4.201, 6.242, 6.987], [3.508, 0.899, 2.16], [0.019, 2.485, 7.95], [5.933, 11.188, 10.934], [2.073, 1.764, 6.504], [6.806, 6.121, 11.018], [9.057, 6.946, 5.261], [9.734, 1.763, 0.797], [1.011, 1.243, 1.369], [5.16, 2.253, 3.189], [4.373, 7.971, 5.018], [3.747, 10.922, 7.725], [8.534, 7.233, 0.752], [10.919, 10.917, 0.052], [10.06, 8.885, 1.235], [6.532, 9.137, 4.004], [2.044, 9.315, 8.934], [5.828, 6.568, 8.675], [2.265, 3.282, 2.206], [7.716, 4.278, 8.942], [0.186, 5.576, 6.191], [0.596, 5.029, 1.006], [9.497, 11.0, 4.869], [2.491, 8.194, 6.915], [4.499, 4.509, 3.286], [11.16, 7.267, 4.207], [8.385, 10.274, 10.986], [0.447, 11.162, 5.641], [8.395, 7.165, 9.096], [6.639, 9.405, 1.412], [10.836, 7.176, 7.899], [6.663, 6.124, 4.269], [4.355, 1.635, 10.837], [1.659, 0.652, 8.909], [7.222, 5.743, 2.033], [7.772, 3.04, 10.956], [8.834, 2.821, 7.098], [10.449, 0.148, 2.737], [5.254, 10.098, 6.152], [7.599, 5.202, 6.492], [3.252, 4.042, 10.727], [9.933, 0.44, 7.044], [1.702, 1.379, 3.957], [5.534, 11.27, 2.895], [3.147, 10.98, 5.404], [9.88, 5.073, 7.802], [8.175, 10.892, 2.91], [5.079, 6.634, 2.541], [3.675, 10.79, 10.309]], "Si": [[10.004, 7.365, 9.308], [6.833, 9.865, 11.185], [6.721, 10.204, 2.82], [8.473, 4.345, 7.54], [1.557, 2.011, 8.009], [4.614, 3.205, 11.028], [5.735, 8.78, 5.351], [1.613, 4.762, 2.231], [7.508, 6.524, 5.572], [2.741, 10.774, 8.996], [9.895, 9.704, 11.144], [10.838, 0.674, 1.253], [3.338, 7.176, 5.957], [2.118, 1.691, 2.437], [9.864, 1.819, 7.881], [0.772, 6.056, 4.772], [6.898, 7.146, 9.732], [0.035, 5.001, 10.807], [9.312, 2.543, 10.773], [1.835, 0.634, 5.374]]}}, "run_times": ["melt and quench on the learned potential PET-MAD-S 1.6, 5 runs (100 to 103 atoms): 2,860 to 8,639 s each on 4 vCPUs (AMD EPYC, Intel Xeon).", "r²SCAN+rVV10 relaxation in VASP, 6 runs (100 to 103 atoms): 281 to 1,478 s each on 16 vCPUs (AMD EPYC, Intel Xeon).", "r²SCAN response to a field in VASP, 4 runs (100 to 103 atoms): 679 to 1,328 s each on 16 vCPUs (AMD EPYC, Intel Xeon).", "r²SCAN response to a field in VASP (again, by damped steps, as the Born charges had missed their sum rule), 4 runs (100 to 103 atoms): 1,005 to 2,899 s each on 16 vCPUs (AMD EPYC, Intel Xeon).", "r²SCAN+rVV10 force constants in VASP, 4 runs (100 to 103 atoms): 400 to 661 s each on 16 vCPUs (AMD EPYC, Intel Xeon).", "r²SCAN+rVV10 elastic constants in VASP, 6 runs (100 to 103 atoms): 625 to 2,068 s each on 16 vCPUs (AMD EPYC, Intel Xeon).", "HSE06 levels in VASP, 4 runs (100 to 103 atoms): 73 to 115 s each on 16 vCPUs (AMD EPYC, Intel Xeon).", "r²SCAN optical spectrum in VASP, 4 runs (100 to 103 atoms): 391 to 436 s each on 16 vCPUs (Intel Xeon).", "melt and quench on the learned potential PET-MAD-S 1.6 (with VASP's single points, to correct its pressure) (100 atoms): 4,108 s on 4 vCPUs (AMD EPYC)."]}